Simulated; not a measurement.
{"formula": "Hf5CuSb3", "space_group": "P6_3/mcm", "property": "plasma frequency and Fermi velocity", "method": {"name": "r²SCAN", "program": "The DFT code and BoltzTraP2 26.3.1", "known_error": "In our tests on 28 metals, its plasma frequencies missed the measured ones by 13% in the median and were mostly too high, most of all in the magnets Fe and FeSn, at 1.7 and 2.6 times the measured."}, "notes": ["BoltzTraP2 interpolated the bands from 884 irreducible k-points. The sums over the Fermi surface are at 300 K, without spin–orbit coupling. The plasma frequency is Drude's, unscreened. All electrons are taken to have one mean free path λ, which isn't calculated. Correlations that make electrons heavier are left out."], "structure": {"cell": {"a": 8.529, "c": 5.729}, "sites": [["Hf", "4d", "1/3", "2/3", 0], ["Hf", "6g", 0.2627, 0, 0.25], ["Cu", "2b", 0, 0, 0], ["Sb", "6g", 0.6136, 0, 0.25]], "relaxed_in": "r²SCAN", "starting_structure": "a calculated one from the Materials Project"}, "values": {"plasma_frequency_eV": 3.13, "rms_fermi_velocity_1e5_m_per_s": 4.26, "resistivity_times_mean_free_path_1e-16_ohm_m2": 22.5, "lowest_plasma_frequency_eV": 2.44, "highest_plasma_frequency_eV": 4.18, "resistivity_times_mean_free_path_along_best_axis_1e-16_ohm_m2": 12.9, "resistivity_times_mean_free_path_along_worst_axis_1e-16_ohm_m2": 35.6}, "ground_state": {"method": "r²SCAN", "program": "dft", "energy_above_hull_meV_per_atom": 0, "magnetic_order": "none"}, "notes_on_the_results": {"notes": ["The plasma frequency is 2.44 eV in the ab plane and 4.18 along c, with a root mean square of 3.13. On their own k-mesh, these sums have 0.41 states per eV and atom at the Fermi level.", "The resistivity times λ is 35.6 × 10⁻¹⁶ Ω m² in the ab plane and 12.9 along c, with a harmonic mean of 22.5."]}, "run_times": {"this_property": ["r²SCAN single point with band energies, 9 runs (18 atoms, 175 k-points): from 20 s (bands at 35 k-points) to 2.4 min (bands at 884 k-points) on 16 vCPUs (AMD EPYC), summing to 9.9 min.", "BoltzTraP2, band interpolation and Boltzmann transport, 5 runs (18 atoms, 10 bands): from 3 s (144 irreducible k-points) to 14 s (884 irreducible k-points) on 4 vCPUs, summing to 31 s.", "Together these used 2.7 vCPU-hours."]}}